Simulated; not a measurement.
{"formula": "YBiSn2O7", "space_group": "Imma", "property": "lattice thermal conductivity", "of": {"temperature_K": 300}, "method": {"name": "harmonic phonons by finite displacements in r²SCAN", "program": "Our DFT code for the forces and phonopy 4.13 for the interpolation, with our own scripts for the force constants and sums", "known_error": "In our tests of r²SCAN, 11 of 136 crystals with a measured structure had an imaginary mode, and in 7 crystals whose lowest mode was at 20i to 73i cm⁻¹, VASP's lay within 9 cm⁻¹ of it."}, "notes": ["The vibrations are calculated without spin–orbit coupling, which can shift them with such heavy atoms.", "The remaining notes are on the crystal's structure and ground state.", "With spin–orbit coupling a gap in r²SCAN is usually too narrow, so it needn't be nearer the real one than the gap without."], "caution": "Some of these results are doubtful; see the notes after them.", "structure": {"cell": {"a": 7.397, "b": 7.455, "c": 10.526}, "sites": [["Y", "4a", 0, 0, 0], ["Bi", "4c", 0.25, 0.25, 0.25], ["Sn", "4b", 0, 0, 0.5], ["Sn", "4d", 0.25, 0.25, 0.75], ["O", "4e", 0, 0.25, 0.1158], ["O", "4e", 0, 0.25, 0.4172], ["O", "4e", 0, 0.25, 0.8344], ["O", "16j", 0.2123, 0.0432, 0.6226]], "relaxed_in": "r²SCAN", "starting_structure": "a calculated one from the Materials Project"}, "values": {"conductivity_W_per_m_K": null}, "ground_state": {"method": "r²SCAN", "program": "our DFT code", "energy_above_hull_meV_per_atom": 9, "magnetic_order": "none"}, "notes_on_the_results": {"notes": ["No conductivity was calculated, since the Boltzmann equation needs every phonon to be real.", "There are imaginary modes at 4 of the 5 wavevectors that were calculated. The lowest calculated mode is 58i cm⁻¹ at Γ. It has 83% of its kinetic energy on Bi. Bi moves furthest. So the crystal would distort at 0 K, unless zero-point motion prevents it. Heat can make such a structure stable, which harmonic phonons can't show.", "The remaining notes are on the crystal's structure and ground state.", "Without spin–orbit coupling, a wide gap in r²SCAN of an oxide of Bi is typically within about 10% of the measured edge of absorption."]}, "run_times": {"this_property": ["Our DFT code, r²SCAN single point (22 atoms, 4×4×4 k-mesh): 23 s on 4 vCPUs (AMD EPYC).", "Our DFT code, r²SCAN single point, 93 runs: from 10 s (22 atoms, 4×4×4 k-mesh) to 58 s (44 atoms, 32 k-points) on 16 vCPUs, summing to 46 min.", "Our DFT code, r²SCAN DFPT permittivity and Born charges with their ground state (22 atoms, 3×3×3 k-mesh, further k-points of its own for the field's response): 40 s on 4 vCPUs (Intel Xeon 6975P-C).", "phonopy, phonon spectrum and thermal properties from given force constants (22 atoms): 6 s on 4 vCPUs (AMD EPYC).", "phonopy, phonon density of states from given force constants (22 atoms): 3 s on 4 vCPUs (AMD EPYC).", "Together these used 12 vCPU-hours."]}}